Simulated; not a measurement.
{"formula": "CaZn5Ga7", "space_group": "Imm2", "property": "plasma frequency and Fermi velocity", "method": {"name": "r²SCAN", "program": "The DFT code and BoltzTraP2 26.3.1", "known_error": "In our tests on 28 metals, its plasma frequencies missed the measured ones by 13% in the median and were mostly too high, most of all in the magnets Fe and FeSn, at 1.7 and 2.6 times the measured."}, "notes": ["BoltzTraP2 interpolated the bands from 2811 irreducible k-points. The sums over the Fermi surface are at 300 K, without spin–orbit coupling. The plasma frequency is Drude's, unscreened. All electrons are taken to have one mean free path λ, which isn't calculated. Correlations that make electrons heavier are left out."], "structure": {"cell": {"a": 5.344, "b": 9.123, "c": 9.122}, "sites": [["Ca", "2a", 0, 0, 0], ["Zn", "2b", 0, 0.5, 0.2793], ["Zn", "8e", 0.2503, 0.2464, 0.7491], ["Ga", "2a", 0, 0, 0.3538], ["Ga", "2a", 0, 0, 0.6478], ["Ga", "2b", 0, 0.5, 0.7172], ["Ga", "4d", 0, 0.2948, 0.4977], ["Ga", "4d", 0, 0.352, 0.9994]], "relaxed_in": "r²SCAN", "starting_structure": "a calculated one from the Alexandria database"}, "values": {"plasma_frequency_eV": 6.52, "rms_fermi_velocity_1e5_m_per_s": 9.67, "resistivity_times_mean_free_path_1e-16_ohm_m2": 11.8, "lowest_plasma_frequency_eV": 6.12, "highest_plasma_frequency_eV": 6.86, "resistivity_times_mean_free_path_along_best_axis_1e-16_ohm_m2": 11.0, "resistivity_times_mean_free_path_along_worst_axis_1e-16_ohm_m2": 13.1}, "ground_state": {"method": "r²SCAN", "program": "dft", "energy_above_hull_meV_per_atom": 110, "magnetic_order": "none"}, "notes_on_the_results": {"notes": ["The plasma frequency is 6.86 eV along c, 6.57 along b and 6.12 along a, with a root mean square of 6.52. On their own k-mesh, these sums have 0.30 states per eV and atom at the Fermi level.", "The resistivity times λ is 11.0 × 10⁻¹⁶ Ω m² along c, 11.4 along b and 13.1 along a, with a harmonic mean of 11.8."]}, "run_times": {"this_property": ["r²SCAN single point with band energies, 10 runs (13 atoms, 180 k-points): from 14 s (bands at 59 k-points) to 87 s (bands at 1,405 k-points) on 16 vCPUs (AMD EPYC), summing to 8.1 min.", "BoltzTraP2, band interpolation and Boltzmann transport, 5 runs (13 atoms, 8 bands): from 9 s (59 irreducible k-points) to 66 s (2,811 irreducible k-points) on 4 vCPUs (AMD EPYC), summing to 2.1 min.", "Together these used 2.3 vCPU-hours."]}}